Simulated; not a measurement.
{"step": "AlH2(Cp)* → AlH(Cp)* + H*", "abbreviations": {"Cp": "cyclopentadienyl, C5H5"}, "face": "γ-TiAl(110)", "about": "Part of a network of reactions for the thermal atomic layer deposition of TiAl on itself. The slab was cut from the crystal at rev-vdW-DF2's lattice (a = 2.808, c = 4.064 Å), and is 8.4 Å thick, with its lowest 57% of atoms held and Al outermost. Its indices are those of the usual four-atom cell, whose a is √2 times that one. In rev-vdW-DF2 it had the lowest surface energy, by only 1 to 3%, of 8 endings of 5 low-index faces that aren't polar, each in its smallest cell, at chemical potentials midway between those of the film's equilibria with its two neighbouring solids. In rev-vdW-DF2's tests of this slab with Cl, CO and an adatom, a finer k-mesh than the energies' moved an energy of adsorption by up to 0.02 eV (1.3%), a wider cell (where the site was the same) by 0.02 eV (1.4%), and more held layers by 0.09 eV (6.0%), where the percentages are of those energies' mean size. The film is taken to be this form of the crystal, though it may grow in another, or be amorphous. The clean slab has no moment in rev-vdW-DF2, but r²SCAN+rVV10 has a magnetic state that is 5 meV an atom lower, which isn't used.", "method": "Plane-wave PAW DFT in our DFT code. rev-vdW-DF2 made the structures and vibrations, from starts that learned potentials proposed, and r²SCAN+rVV10, optB88-vdW and RPBE are single points on those structures. optB88-vdW is close kin to rev-vdW-DF2, so their agreement shows little, and RPBE has no dispersion, so it binds large fragments too weakly. A star marks what is adsorbed. Each fragment is alone in its cell on a clean face, where a film that grows is crowded and rough. Energies are electronic, with no zero-point energy unless they say so. The slab is Al48Ti36, with its lowest 48 atoms held, in a cell of 1.37 nm² by 25 Å, with a dipole correction. Its k-mesh is 2×2 shifted for structures and 3×3 for energies, which are extrapolated from a Gaussian smearing of 0.2 eV. Each energy had a search for lower electronic states. rev-vdW-DF2's also tested for a magnet, and the other methods have spin only where it found one. Wavenumbers are with the slab held still, so by the reduced mass the stretch of a bond to one of its atoms is too low, by up to about half where that atom is much the lighter. Reactants and products are each at their lowest found, and apart, from runs that aren't among those timed here. Free molecules and solids were relaxed in rev-vdW-DF2 too, in cells and meshes of their own, and each method has one cutoff for them and the slab. Atoms count as bonded within 1.22 times the sum of their covalent radii plus 0.1 Å, and hollows of different stacking aren't told apart.", "search": "The learned potential PET-MAD began 18 scans and 40 guesses with the bonds half made, and refined the lowest, which it also tried at 24 other places. Another learned potential climbed from 32 copies of the lowest tops. A second search began from a low pose of AlH2(Cp)* that DFT had relaxed, and DFT also tried pulling that apart. DFT tried 3 of the lowest paths, and a lower one may exist. Moves between sites and conformers are taken to be faster than the step. One calculator jumped between all these structures, which is the likely cause of any warning on its trajectory's energy.", "known_errors": ["Against 15 barriers of small molecules on Ru, Rh, Ir and NiAl, derived from measurements (three are those of functionals that match molecular beams, one of them RPBE), the mean absolute error was 0.41 eV (46% of the mean size) in rev-vdW-DF2, 0.50 (55%) in r²SCAN+rVV10, 0.35 (39%) in optB88-vdW and 0.16 (18%) in RPBE. On average rev-vdW-DF2 put the 7 from the gas 0.56 eV (77%) too low, the 5 splittings on the surface 0.29 eV (31%) too low and the 3 recombinations 0.28 eV (22%) too high. In rev-vdW-DF2, 29 differences between them of over 0.2 eV (0.87 on average) were 58% off, and 86% had the right sign. So rev-vdW-DF2 missed our pass mark (0.2 eV and 25%, with differences under 50% off and 85% right in sign). RPBE met it. Trends between faces are barely tested. No measured case had a halogen, a precursor or a large ligand, or was on Mo or a silicide.", "In all 26 whole reactions that were checked against tabulated enthalpies (of metal halides, carbonyls and RuO₄), all four methods put the way from the gaseous precursor to the film too far uphill, by a mean 1.6 to 1.9 eV a molecule (47% to 57% of the mean size). Their spread doesn't show this error, and how it's shared among the steps is unknown.", "A random 162 steps were searched again on PET-MAD alone, about three times as hard and from another seed. In rev-vdW-DF2 its top was over 0.1 eV lower (about 14% of a typical barrier) in 24, and that much higher in 11. Only 10 of the lower ones were converged saddles that lead to the products, and those were at most 0.5 eV lower.", "As a test of the program alone, VASP made r²SCAN+rVV10 single points on the same structures for 1099 steps of smaller fragments without spin. Its barriers differed from our DFT code's by a mean 0.004 eV (0.6% of their mean size), and by at most 0.03."], "outcome": "The top is a saddle that was converged on DFT's forces, with a negative curvature along its mode. DFT relaxations from its two sides gave the structures before and after it. Those could stop at 0.05 eV/Å, so either may be a shelf and no true minimum.", "top_above_the_reactants_eV": {"rev-vdW-DF2": 0.23, "r²SCAN+rVV10": 0.24, "optB88-vdW": 0.24, "RPBE": 0.23, "range": "0.01 eV, 4% of their mean size (0.01 eV without RPBE)"}, "top_above_the_free_molecule_eV": {"rev-vdW-DF2": -2.03, "r²SCAN+rVV10": -2.23, "optB88-vdW": -1.95, "RPBE": -1.1, "range": "1.13 eV, 62% of their mean size (0.28 eV without RPBE)", "signs": "agree"}, "reaction_energy_eV": {"rev-vdW-DF2": -0.31, "r²SCAN+rVV10": -0.36, "optB88-vdW": -0.29, "RPBE": -0.32, "range": "0.07 eV, 22% of their mean size (0.07 eV without RPBE)", "signs": "agree"}, "rates": {"about": "By transition-state theory, at kT/h over the highest in free energy of the top and the two sides, with no tunnelling, diffusion or count of equivalent paths. Where two fragments meet, a constant is per site, and is to be multiplied by both coverages. The adsorbate's atoms vibrate harmonically on a rigid slab, with imaginary modes and those under 50 cm⁻¹ raised to that, which understates the entropy of what is loosely bound.", "°C": [200, 300, 400], "forward": {"rev-vdW-DF2_zero_point_change_to_the_top_eV": -0.06, "rev-vdW-DF2_prefactor_over_the_top_at_300_°C_per_s": "3.2e+12", "log10_rate_constant_per_s": {"rev-vdW-DF2": [10.7, 11.0, 11.3], "r²SCAN+rVV10": [10.5, 10.9, 11.2], "optB88-vdW": [10.6, 10.9, 11.2], "RPBE": [10.6, 11.0, 11.3], "range": [0.2, 0.1, 0.1], "range_without_RPBE": [0.2, 0.1, 0.1]}}, "backward": {"rev-vdW-DF2_zero_point_change_to_the_top_eV": -0.03, "rev-vdW-DF2_prefactor_over_the_top_at_300_°C_per_s": "3.9e+12", "log10_rate_constant_per_s": {"rev-vdW-DF2": [7.2, 8.1, 8.8], "r²SCAN+rVV10": [6.5, 7.6, 8.4], "optB88-vdW": [7.3, 8.2, 8.9], "RPBE": [7.1, 8.1, 8.8], "range": [0.8, 0.6, 0.5], "range_without_RPBE": [0.8, 0.6, 0.5]}}, "from_the_gas": {"about": "Of an ideal gas that is trapped at every collision, and then either leaves or takes this step, on 15 sites a nm².", "collisions_per_site_and_s_at_10_Pa": [8300.0, 7600.0, 7000.0], "log10_chance_per_collision": {"rev-vdW-DF2": [0.0, 0.0, 0.0], "r²SCAN+rVV10": [0.0, 0.0, 0.0], "optB88-vdW": [0.0, 0.0, 0.0], "RPBE": [0.0, 0.0, 0.0], "range": [0.0, 0.0, 0.0], "range_without_RPBE": [0.0, 0.0, 0.0]}}}, "in_rev-vdW-DF2": {"apart": {"AlH2(Cp)*": "Al to 4 Al and 1 Ti; H to 1 Al and 2 Ti; H to 1 Al", "AlH(Cp)*": "Al to 4 Al and 1 Ti; H to 1 Al", "H*": "H to 1 Al and 2 Ti"}, "along_the_path": {"before": {"eV_against_the_top_on_the_structures_mesh": 0.0, "parting_Al1–H12_Å": 1.92, "bonded": "Al to 2 Al and 2 Ti; H to 1 Al and 1 Ti; H to 1 Al"}, "top": {"eV_against_the_top_on_the_structures_mesh": 0.0, "parting_Al1–H12_Å": 1.97, "bonded": "Al to 2 Al and 2 Ti; H to 1 Al and 1 Ti; H to 1 Al"}, "after": {"eV_against_the_top_on_the_structures_mesh": -0.39, "parting_Al1–H12_Å": 2.5, "bonded": "Al to 3 Al and 1 Ti; H to 1 Al and 2 Ti; H to 1 Al"}}, "at_the_top": {"bonds_to_the_slab_Å": {"Al1–Al(s)": [2.55, 2.67], "Al1–Ti(s)": [2.64, 2.97], "H12–Al(s)": [1.87], "H12–Ti(s)": [1.89], "H13–Al(s)": [1.76]}, "own_bonds_Å": {"C2–C4": 1.42, "Al1–C6": 2.48, "C4–C6": 1.4, "Al1–C8": 2.11, "C6–C8": 1.45, "C2–C10": 1.4, "C8–C10": 1.45, "Al1–H12": 1.97, "Al1–H13": 1.77}, "bader_charge_e": -1.43, "bader_charges_e": {"Al1": 0.97, "C2": -0.08, "C4": -0.09, "C6": -0.14, "C8": -0.47, "C10": -0.14}, "work_function_eV": {"clean": 4.29, "with_it": 4.03}, "d_band_centre_of_the_bonded_atoms_when_clean_eV": 1.13, "largest_move_of_a_slab_atom_Å": 0.36, "wavenumbers_cm-1": "28 44 67 75 116 152 191 273 353 412 557 586 603 724 746 759 795 818 820 848 879 981 988 1050 1055 1101 1132 1221 1236 1268 1319 1357 1404 1445 3075 3109 3118 3126 3135", "structure_Å": "Al1 0.00 0.00 1.23; C2 -2.83 0.99 2.80; H3 -3.88 1.20 2.58; C4 -1.81 1.96 3.02; H5 -1.95 3.04 3.03; C6 -0.61 1.29 3.27; H7 0.34 1.75 3.54; C8 -0.85 -0.13 3.16; H9 -0.23 -0.91 3.62; C10 -2.26 -0.29 2.88; H11 -2.79 -1.24 2.83; H12 0.40 1.78 0.49; H13 1.68 -0.14 1.78; Ti(s) -0.09 -1.67 -1.22; Ti(s) -0.13 1.07 -1.17; Al(s) 2.27 -0.39 0.13; Al(s) -2.37 -0.33 0.04; Al(s) 2.07 2.47 -0.04"}}, "notes": ["No barrier was sought between the gas and its adsorbed state."], "doubts": ["Some of these results are doubtful; see the notes after them."], "notes_on_the_results": {"doubts": ["AlH2(Cp)* is 0.12 eV higher in rev-vdW-DF2 in the lowest pose found with no bond past the usual limit.", "On a rigid slab the saddle has no imaginary mode, so its lowest one is left out of the rates."]}, "run_times": ["a search for a fragment's poses with the learned potential PET-MAD (97 atoms): 1,118 s on 16 vCPUs (Intel Xeon).", "a search for a step's saddles with the learned potential PET-MAD, 2 runs (97 atoms): 1,182 to 1,656 s each on 16 vCPUs (Intel Xeon).", "rev-vdW-DF2 search for a saddle and its ends in our DFT code, with the learned potential PET-MAD choosing the steps, 4 runs (97 atoms): 327 to 2,871 s each on 16 vCPUs (AMD EPYC, Intel Xeon).", "rev-vdW-DF2 relaxation of a slab in our DFT code (84 atoms): 24 s on 16 vCPUs (AMD EPYC).", "rev-vdW-DF2 single point on a slab in our DFT code, with a search for lower electronic states, 3 runs (84 to 97 atoms): 22 to 410 s each on 16 vCPUs (AMD EPYC, Intel Xeon).", "r²SCAN+rVV10 single point on a slab in our DFT code, with a search for lower electronic states, 2 runs (84 to 97 atoms): 85 to 724 s each on 16 vCPUs (AMD EPYC, Intel Xeon).", "optB88-vdW single point on a slab in our DFT code, with a search for lower electronic states, 2 runs (84 to 97 atoms): 35 to 231 s each on 16 vCPUs (AMD EPYC, Intel Xeon).", "RPBE single point on a slab in our DFT code, with a search for lower electronic states, 2 runs (84 to 97 atoms): 26 to 82 s each on 16 vCPUs (AMD EPYC, Intel Xeon).", "searches for saddles and their ends with a learned potential, and not DFT (97 atoms): 18 s on one shared H100.", "rev-vdW-DF2 force constants of an adsorbate by finite differences in our DFT code, 3 runs (97 atoms): 332 to 630 s each on 16 vCPUs (AMD EPYC, Intel Xeon)."]}